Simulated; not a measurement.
{"formula": "Ca2BN2Br", "space_group": "R-3m", "property": "orbital make-up of the electronic states", "method": {"name": "r²SCAN, with Löwdin's projections of the states", "program": "our DFT code", "known_error": "In our tests on 61 crystals, our DFT code and VASP agreed within 0.05 eV on a centre and 1 point on a share nine times in ten, but another choice of orbitals often changes a share by 10 to 60% of itself, and typically moves a centre by 0.1 eV, or by 0.3 for an early metal's d and 0.7 for a metal's p."}, "notes": ["Our DFT code projects the states on free atoms' orbitals, made orthogonal by Löwdin's method, and our own script averages over energy, so counts and shares are approximate.", "A shell's centre is the mean energy of the middle 80% of its filled states, over all its element's atoms, and its marks are the means around their 10% and 90% points. Its count includes its share of the bonds, so a formally empty shell has one too.", "What a shell has below the lowest energy that is counted, as in the 2s bands of N, O and F, is left out, so its count can be short.", "Energies are from the valence-band top, and states are counted down to −12 eV. A shell may have gaps between its marks, so its centre is a mean and needn't be a level. Weight in a distant band can pull a mark far out, and the centre too.", "The shares of the highest filled and the lowest empty state are means over any states that are degenerate with them. Those within 0.3 eV can differ, since a flatter band nearby can outweigh that state.", "The empty d shell of Ca is projected on for the shares, and not for the counts.", "The d shell of Ca is wide enough to take in part of the neighbours' states, so its weight in the filled states can be too high.", "These states are calculated without spin–orbit coupling, which would split Br 4p.", "The remaining notes are on the crystal's structure and ground state.", "The gap in r²SCAN is typically 20 to 30% too narrow, by our tests."], "caution": "Some of these results are doubtful; see the notes after them.", "values": {"filled_shells": {"B 2p": {"electrons_per_atom": 1.5, "centre_eV": -2.5, "lower_mark_eV": -3.2, "upper_mark_eV": -2.1}, "N 2p": {"electrons_per_atom": 4.5, "centre_eV": -1.76, "lower_mark_eV": -3.6, "upper_mark_eV": -0.1}, "Br 4p": {"electrons_per_atom": 5.7, "centre_eV": -3.05, "lower_mark_eV": -4.1, "upper_mark_eV": -2.1}}, "shares_within_0.3_eV_of_the_valence_band_top_percent": {"N 2p": 86, "Ca 3d": 11, "Br 4p": 1, "the rest": 2}, "shares_within_0.3_eV_of_the_conduction_band_bottom_percent": {"Ca 3d": 7, "N 2p": 4, "Br 4p": 1, "the rest": 87}, "shares_of_the_highest_filled_state_percent": {"N 2p": 89, "Ca 3d": 9, "the rest": 2}, "shares_of_the_lowest_empty_state_percent": {"Ca 3d": 6, "N 2p": 2, "the rest": 92}}, "structure": {"cell": {"a": 3.858, "c": 25.866}, "sites": [["Ca", "6c", 0, 0, 0.2512], ["B", "3a", 0, 0, 0], ["N", "6c", 0, 0, 0.0518], ["Br", "3b", 0, 0, 0.5]], "relaxed_in": "r²SCAN", "starting_structure": "a calculated one, made by putting other elements into a structure from the Materials Project or the Crystallography Open Database and relaxing it with the learned potential PET-OMat"}, "ground_state": {"method": "r²SCAN", "program": "our DFT code", "energy_above_hull_meV_per_atom": 0, "magnetic_order": "none"}, "notes_on_the_results": {"notes": ["The rest of the states lies in shells that aren't named, such as most elements' outer s, or in no orbital, as between the atoms. At the conduction-band bottom it is so large that the named shells are a poor description. Most metals' empty p shells aren't projected on, so their neighbours' counts and shares take in part of that weight."]}, "run_times": {"this_property": ["Our DFT code, r²SCAN single point with density of states, 2 runs (6 atoms, 8×8×8 k-mesh, 17×17×17 k-mesh for the density of states): 6 to 8 s each on 16 vCPUs (AMD EPYC).", "Of these, the runs added for the analysis of the shells (methods run: r²SCAN) used 96 vCPU-seconds.", "Of these, the runs added for the analysis of the band edges (methods run: r²SCAN) used 2.1 vCPU-minutes.", "A calculation may also rest on runs that weren't added for it."]}}